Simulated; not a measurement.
{"formula": "AgBO2", "space_group": "Cc", "property": "surface energy and band edges", "of": {"face": "(0 1 0)", "termination": "Ag, with O at 1.18 Å beneath it as cut"}, "method": {"name": "r²SCAN on a slab, with HSE06 for the band edges that are marked so", "program": "dft", "known_error": "In our tests on ten faces, ionisation energies were on average 0.4 eV off in HSE06 and 0.8 in r²SCAN, and up to 1.1 and 1.7 too low (MgO), and seven faces' affinities 0.3 and 0.4 eV off on average, and up to 0.9 and 1.2; the surface energy is untested."}, "notes": ["The cut breaks 10.8 Ag–O (2.10 Å) bonds per nm², besides 10.8 Ag–Ag (2.81 Å) contacts, for the two new faces together.", "The slab is bare and stoichiometric. A learned potential (PET-OMat) chose its cut and starting positions, from which r²SCAN relaxed it, with its middle held. A reconstruction may have been missed.", "The remaining notes are on the crystal's structure and ground state.", "r²SCAN puts Cu's and Ag's filled d levels too high, so such a compound's gap is typically 0.8 to 1.5 eV too narrow, and can close."], "caution": "Some of these results are doubtful; see the notes after them.", "structure": {"cell": {"a": 4.263, "b": 12.31, "c": 4.413, "beta": 99.51}, "sites": [["Ag", "4a", 0, 0.2405, 0], ["B", "4a", 0.1445, 0.0493, 0.6115], ["O", "4a", 0.0832, 0.0366, 0.2938], ["O", "4a", 0.2612, 0.1445, 0.7315]], "relaxed_in": "r²SCAN", "starting_structure": "a calculated one from the Open Quantum Materials Database", "slab": {"atoms": 32, "thickness_A": 24.6, "surface_cell": {"a": 4.26, "b": 4.41, "gamma": 99.5}}}, "values": {"surface_energy_J_per_m2": 0.59, "ionisation_energy_eV": 4.99, "electron_affinity_eV": 3.3, "ionisation_energy_hse06_eV": 5.57, "electron_affinity_hse06_eV": 2.8, "gap_at_face_eV": 1.69, "tensile_surface_stress_averaged_over_directions_N_per_m": 0.3, "outer_atoms_move_out_from_slab_middle_A": {"Ag": -1.19}}, "ground_state": {"method": "r²SCAN", "program": "dft", "energy_above_hull_meV_per_atom": 63, "magnetic_order": "none"}, "notes_on_the_results": {"notes": ["Relaxing moves Ag atoms by up to 2.5 Å, so the values are of a face that has rearranged, and may no longer end as it was cut.", "The remaining notes are on the crystal's structure and ground state.", "Another structure of this formula, one from the Materials Project in space group Pbcn, lies 63 meV per atom below the crystal."]}, "run_times": {"this_property": ["The learned potential PET-OMat, first guess at the structure, which DFT may not use (8 atoms): 12 s on 4 vCPUs (AMD EPYC).", "The learned potential PET-OMat, screening and relaxations of candidate slabs, 4 runs (at most 128 atoms): from 2.4 min (1 face) to 6.1 min (12 faces) on 16 vCPUs, summing to 15 min.", "r²SCAN single point, 10 runs (cell with vacuum): from 14 s (32 atoms, 25 k-points) to 2.6 min (48 atoms, 91 k-points) on 16 vCPUs (AMD EPYC), summing to 12 min.", "r²SCAN single point, 2 runs: 10 s (8 atoms, 135 k-points) and 18 s (24 atoms, 9 k-points, cell with vacuum) on 4 vCPUs (AMD EPYC).", "r²SCAN single point, 4 runs: from 22 s (8 atoms, 100 k-points) to 62 s (24 atoms, 25 k-points, cell with vacuum) on 4 vCPUs (Intel Xeon), summing to 2.3 min.", "r²SCAN single point (8 atoms, 2,093 k-points): 4 s on one H100 GPU.", "r²SCAN relaxation in a fixed cell (24 atoms, 16 k-points, cell with vacuum, 12 steps): 42 s on 4 vCPUs (AMD EPYC 9R45).", "r²SCAN relaxation in a fixed cell, 4 runs (cell with vacuum): from 28 s (32 atoms, 8 k-points, 8 steps) to 3.3 min (48 atoms, 45 k-points, 10 steps) on 16 vCPUs (AMD EPYC), summing to 5.9 min.", "r²SCAN single point with band energies (32 atoms, 25 k-points, bands at 56 k-points, cell with vacuum): 36 s on 16 vCPUs (AMD EPYC).", "r²SCAN single point with band energies, 2 runs (8 atoms, bands at 1 k-point): 7 s (60 k-points) and 9 s (80 k-points) on 4 vCPUs (AMD EPYC).", "HSE06 single point (8 atoms, 80 k-points): 10 s on 16 vCPUs (Intel Xeon).", "HSE06 single point, 2 runs (cell with vacuum): 26 s (24 atoms, 9 k-points) and 91 s (32 atoms, 15 k-points) on 16 vCPUs (AMD EPYC).", "Together these used 9.7 vCPU-hours and 4 s of an H100.", "These runs were for 5 cuts of its faces together."]}}